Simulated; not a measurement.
{"material": "LaSi₂ on In₂AsP(110)", "family": "semiconductors under one contact", "design": {"semiconductor": "In2AsP", "face": "(110)", "contact": "LaSi2"}, "name": "LaSi₂ on In₂AsP(110)", "semiconductor": "In2AsP", "semiconductor_face": "(110)", "contact": "LaSi2", "contact_structure": "ThSi₂ type", "contact_space_group": "I4_1/amd", "spin": "none, so any magnetic order is left out", "terminating_element": null, "segregated_element": null, "method": "Periodic cells of alternating semiconductor and contact, each with two interfaces and its own orientation of the contact, which takes the strain. The learned potential PET-MAD chose each cell's endings and arrangement. Our DFT code then relaxed all but the semiconductor's middle in r²SCAN (PAW, 480 eV). A barrier joins r²SCAN's Fermi level to the bulk's HSE06 band edges through the electrostatic potential in that middle, with spin–orbit coupling in the valence edge. It and the interface energy are means of the cell's two interfaces. The interface energy is against the bulk semiconductor and the strained contact, whose strain energy is the learned potential's, at the chemical potentials given, which are in the middle of any range that is left free, and against the pure element for any added atoms. That with no reservoir has each cell at the potentials that favour it least, of those that the two crystals allow with the difference between the two mixed elements held as given. A relaxation has settled once its forces are under 0.12 eV/Å and the next step promises under 0.03 eV, or once they are under 0.35 eV/Å and two steps have gained under 0.03 eV.", "check_against_measurements": {"summary": "The calculated electron barriers were compared with 84 published values, for cleanly laid metals and a few silicides on 16 semiconductors, and their difference between two semiconductors under one contact was 0.42 eV off (root mean square), or 0.38 eV without two partly finished cases. Diamond, SiC, GaN and ZnO were then set aside, as their barriers had been 0.6 to 1.2 eV off in separate checks of changing the contact, and on the other eleven it was 0.30 eV off, against 0.58 eV for predicting none, with barriers that were 0.16 eV too low on average, and nearly 0.4 eV on ZnS, ZnTe and CdTe. The difference between two contacts on one III–V crystal was worse than predicting none, and so was that between two nitrides or other such compounds on Si or Ge. On Ge, counting a later comparison, six of the seven contacts that were calculated under 0.35 eV measure 0.49 to 0.60. The ordered alloys, InAs, GaSb, AlSb, AlP, BP, BAs, BeTe, CdSe, the polar faces of CdS, compound contacts on any of these but Si and Ge, hole barriers, interface energies and the effect of changing the face are unchecked.", "properties": {"electron barrier": {"bar": "missed, with an error in a change of 0.42 eV, against a bar of 0.40 and 1.50 for predicting no change, once two partly finished cases are counted", "least_change_taken_as_resolved": "0.45 eV"}}, "failed": {"a barrier's change between two contacts on one III–V crystal": "an error in a change of 0.22 eV, against a bar of 0.40 and 0.17 for predicting no change", "a barrier's change between two nitrides or other such compounds on Si or Ge": "an error in a change of 0.36 eV, against a bar of 0.40 and 0.26 for predicting no change"}}, "notes": ["arsenic's chemical potential is against its layers as r²SCAN relaxed them, which lie much further apart than in grey arsenic", "every interface is clean and at 0 K; the search lets the outer 3 to 4 Å of each crystal mix, which for a reactive metal can take up most or all of the contact, as that may be only 11 Å thick", "the search is short and can miss the lowest arrangement, and the barriers have no image lowering or band bending", "the k-mesh is shifted to leave out the zone's centre, so states at a band's very edge aren't sampled; a negative barrier means that the Fermi level lies in the band, and its size is rough", "VASP supplied the band edges' small steps from the k-mesh to the true extrema, and the spin–orbit shift", "the two mixed elements' chemical potentials differ as the energies of formation of InAs and InP do, or as nearly as the contact allows", "In₂AsP is an ordered crystal, which stands for the alloy with equal parts"], "caution": "Some of these results are doubtful; see the notes after them.", "electron_barrier_eV": -0.3, "hole_barrier_eV": 1.05, "hse06_band_gap_eV": 0.75, "interface_energy_J_per_m2": -0.3, "interface_energy_with_no_reservoir_J_per_m2": 0.48, "values_are": "means over the cells", "cells_without_a_result": 0, "barrier_standard_error_eV": 0.23, "barrier_standard_error_is": "from the difference between a cell's two interfaces", "chemical_potentials_against_the_elements_eV": {"In": -0.37, "As": -0.39, "P": -0.37, "La": -1.06, "Si": -0.53}, "cells": [{"contact_face": "(001)", "contact_strains_percent": [2.9, -3.0], "area_angstrom2": 76.5, "formula": "As18In34La22P19Si32", "electron_barrier_eV": -0.3, "hole_barrier_eV": 1.05, "interface_energy_J_per_m2": -0.3, "rough_electron_barriers_at_the_semiconductors_upper_and_lower_faces_from_the_field_in_its_middle_eV": [-0.07, -0.53], "k_mesh": [4, 2, 1], "largest_force_eV_per_angstrom": 0.105, "relaxation_settled": true, "thickest_mixed_layer_angstrom": 2.5, "contact_atoms": 54, "contact_atoms_over_3.6_angstrom_from_the_semiconductors": 38, "structure_from_the_learned_potential": {"lattice_angstrom": [[0.0, 6.001, 0.0], [-12.744, 0.0, 0.0], [2.412, 0.16, 41.57]], "species": ["Si", "Si", "Si", "Si", "Si", "Si", "Si", "Si", "La", "La", "La", "La", "P", "P", "La", "As", "As", "As", "In", "In", "In", "In", "P", "P", "P", "In", "In", "As", "As", "As", "In", "In", "In", "In", "P", "In", "P", "In", "P", "As", "As", "As", "In", "In", "In", "In", "P", "In", "P", "In", "P", "As", "As", "As", "In", "In", "In", "In", "P", "In", "P", "In", "P", "In", "As", "As", "In", "As", "In", "In", "P", "In", "P", "In", "P", "In", "In", "La", "As", "As", "In", "In", "As", "P", "P", "La", "La", "La", "La", "Si", "Si", "Si", "Si", "Si", "Si", "Si", "Si", "La", "La", "La", "La", "Si", "Si", "Si", "Si", "Si", "Si", "Si", "Si", "La", "La", "La", "La", "Si", "Si", "Si", "Si", "Si", "Si", "Si", "Si", "La", "La", "La", "La"], "cartesian_positions_angstrom": [[-5.722, 0.486, -14.868], [-2.755, 3.566, -14.876], [-12.223, 0.526, -14.877], [-8.988, 3.661, -14.856], [-1.105, 2.077, -13.914], [-7.304, 2.038, -13.891], [-4.22, 5.037, -13.644], [-10.641, 5.215, -13.548], [-10.678, 2.258, -12.801], [-1.102, 5.027, -12.594], [-7.323, 4.953, -12.573], [-4.208, 2.022, -12.582], [-0.991, 1.867, -11.684], [-7.582, 1.805, -11.68], [-10.576, 0.048, -10.522], [-4.261, 4.585, -10.001], [-0.119, 4.63, -9.526], [-8.373, 4.573, -9.502], [-6.321, 2.934, -9.519], [-10.646, 3.014, -9.516], [-2.176, 2.995, -9.477], [-4.251, 5.869, -7.564], [-2.21, 1.48, -7.449], [-6.284, 1.476, -7.449], [-10.617, 1.49, -7.431], [-8.433, 0.1, -7.368], [-0.056, 0.109, -7.363], [-8.496, 4.501, -5.309], [-4.248, 4.501, -5.309], [-12.744, 4.501, -5.309], [-10.62, 2.953, -5.309], [-6.372, 2.953, -5.309], [-2.124, 2.953, -5.309], [-8.496, 0.047, -3.186], [-10.62, 1.5, -3.186], [-4.248, 0.047, -3.186], [-6.372, 1.5, -3.186], [-12.744, 0.047, -3.186], [-2.124, 1.5, -3.186], [-8.496, 4.501, -1.062], [-4.248, 4.501, -1.062], [-12.744, 4.501, -1.062], [-10.62, 2.953, -1.062], [-6.372, 2.953, -1.062], [-2.124, 2.953, -1.062], [-8.496, 0.047, 1.062], [-10.62, 1.5, 1.062], [-4.248, 0.047, 1.062], [-6.372, 1.5, 1.062], [-12.744, 0.047, 1.062], [-2.124, 1.5, 1.062], [-8.496, 4.501, 3.186], [-4.248, 4.501, 3.186], [-12.744, 4.501, 3.186], [-10.62, 2.953, 3.186], [-6.372, 2.953, 3.186], [-2.124, 2.953, 3.186], [-8.496, 0.047, 5.309], [-10.62, 1.5, 5.309], [-4.248, 0.047, 5.309], [-6.372, 1.5, 5.309], [-12.744, 0.047, 5.309], [-2.124, 1.5, 5.309], [-10.575, 2.962, 7.388], [-0.026, 4.413, 7.394], [-8.5, 4.532, 7.417], [-6.391, 2.964, 7.426], [-4.236, 4.5, 7.484], [-2.18, 2.858, 7.511], [-12.653, 5.991, 9.415], [-6.444, 1.466, 9.512], [-8.568, 0.016, 9.599], [-10.589, 1.708, 9.613], [-4.291, 0.03, 9.633], [-2.097, 1.506, 9.754], [-9.502, 3.89, 11.335], [-6.817, 2.834, 11.677], [-12.583, 2.16, 11.823], [-4.939, 4.743, 11.822], [-11.987, 5.091, 11.93], [-3.08, 2.942, 12.202], [-1.746, 5.434, 13.244], [-8.172, 5.307, 14.117], [-4.993, 2.147, 14.22], [-11.317, 2.223, 14.382], [-5.111, 5.197, 14.963], [-8.143, 2.279, 14.994], [-11.218, 5.245, 15.035], [-1.837, 2.184, 15.242], [-1.771, 5.2, 16.162], [-8.194, 5.261, 16.445], [-4.992, 2.258, 16.436], [-11.402, 2.192, 16.561], [-3.39, 3.784, 17.418], [-0.235, 0.617, 17.45], [-6.568, 0.736, 17.447], [-9.74, 3.708, 17.469], [-0.262, 3.719, 18.645], [-9.762, 0.709, 18.68], [-6.582, 3.738, 18.634], [-3.377, 0.712, 18.603], [-0.218, 0.713, 19.803], [-9.773, 3.715, 19.811], [-6.573, 0.731, 19.799], [-3.407, 3.712, 19.782], [-1.828, 2.203, 20.889], [-11.386, 5.202, 20.906], [-8.165, 2.231, 20.907], [-4.976, 5.231, 20.89], [-1.817, 5.207, 22.065], [-11.376, 2.208, 22.073], [-8.178, 5.232, 22.074], [-4.991, 2.229, 22.068], [-1.817, 2.205, 23.233], [-11.368, 5.212, 23.251], [-8.18, 2.24, 23.254], [-5.003, 5.228, 23.239], [-3.422, 0.726, 24.344], [-0.211, 3.686, 24.335], [-9.782, 0.736, 24.334], [-6.579, 3.736, 24.354], [-3.375, 3.72, 25.505], [-0.26, 0.686, 25.494], [-9.763, 3.75, 25.522], [-6.596, 0.742, 25.521]]}, "structure_relaxed_in_r2scan": {"lattice_angstrom": [[0.0, 6.001, 0.0], [-12.744, 0.0, 0.0], [2.413, 0.15, 41.537]], "species": ["Si", "Si", "Si", "Si", "Si", "Si", "Si", "Si", "La", "La", "La", "La", "P", "P", "La", "As", "As", "As", "In", "In", "In", "In", "P", "P", "P", "In", "In", "As", "As", "As", "In", "In", "In", "In", "P", "In", "P", "In", "P", "As", "As", "As", "In", "In", "In", "In", "P", "In", "P", "In", "P", "As", "As", "As", "In", "In", "In", "In", "P", "In", "P", "In", "P", "In", "As", "As", "In", "As", "In", "In", "P", "In", "P", "In", "P", "In", "In", "La", "As", "As", "In", "In", "As", "P", "P", "La", "La", "La", "La", "Si", "Si", "Si", "Si", "Si", "Si", "Si", "Si", "La", "La", "La", "La", "Si", "Si", "Si", "Si", "Si", "Si", "Si", "Si", "La", "La", "La", "La", "Si", "Si", "Si", "Si", "Si", "Si", "Si", "Si", "La", "La", "La", "La"], "cartesian_positions_angstrom": [[-5.732, 0.462, -14.864], [-2.732, 3.554, -14.869], [-12.173, 0.524, -14.885], [-9.064, 3.711, -14.858], [-1.083, 2.065, -13.909], [-7.32, 2.048, -13.888], [-4.2, 5.02, -13.671], [-10.645, 5.196, -13.525], [-10.605, 2.239, -12.811], [-1.117, 4.988, -12.581], [-7.324, 4.97, -12.579], [-4.194, 1.966, -12.59], [-0.982, 1.879, -11.677], [-7.585, 1.819, -11.687], [-10.614, 0.047, -10.606], [-4.265, 4.607, -10.004], [-0.103, 4.607, -9.505], [-8.398, 4.595, -9.511], [-6.345, 2.945, -9.543], [-10.627, 3.011, -9.48], [-2.177, 2.989, -9.488], [-4.256, 5.868, -7.583], [-2.213, 1.482, -7.428], [-6.286, 1.49, -7.44], [-10.615, 1.482, -7.403], [-8.426, 0.097, -7.386], [-0.059, 0.108, -7.38], [-8.496, 4.501, -5.309], [-4.248, 4.501, -5.309], [-12.744, 4.501, -5.309], [-10.62, 2.953, -5.309], [-6.372, 2.953, -5.309], [-2.124, 2.953, -5.309], [-8.496, 0.047, -3.186], [-10.62, 1.5, -3.186], [-4.248, 0.047, -3.186], [-6.372, 1.5, -3.186], [-12.744, 0.047, -3.186], [-2.124, 1.5, -3.186], [-8.496, 4.501, -1.062], [-4.248, 4.501, -1.062], [-12.744, 4.501, -1.062], [-10.62, 2.953, -1.062], [-6.372, 2.953, -1.062], [-2.124, 2.953, -1.062], [-8.496, 0.047, 1.062], [-10.62, 1.5, 1.062], [-4.248, 0.047, 1.062], [-6.372, 1.5, 1.062], [-12.744, 0.047, 1.062], [-2.124, 1.5, 1.062], [-8.496, 4.501, 3.186], [-4.248, 4.501, 3.186], [-12.744, 4.501, 3.186], [-10.62, 2.953, 3.186], [-6.372, 2.953, 3.186], [-2.124, 2.953, 3.186], [-8.496, 0.047, 5.309], [-10.62, 1.5, 5.309], [-4.248, 0.047, 5.309], [-6.372, 1.5, 5.309], [-12.744, 0.047, 5.309], [-2.124, 1.5, 5.309], [-10.562, 2.959, 7.417], [-0.023, 4.412, 7.368], [-8.495, 4.555, 7.434], [-6.402, 2.972, 7.438], [-4.244, 4.509, 7.473], [-2.176, 2.874, 7.516], [-12.639, 6.0, 9.392], [-6.432, 1.483, 9.519], [-8.558, 0.017, 9.668], [-10.601, 1.666, 9.604], [-4.279, 0.056, 9.631], [-2.087, 1.524, 9.728], [-9.48, 3.989, 11.508], [-6.759, 2.905, 11.676], [-12.507, 2.131, 11.859], [-4.839, 4.764, 11.842], [-12.073, 5.069, 11.914], [-3.043, 2.853, 12.188], [-1.776, 5.404, 13.32], [-8.166, 5.282, 14.122], [-5.028, 2.152, 14.203], [-11.252, 2.262, 14.398], [-5.089, 5.212, 14.986], [-8.148, 2.284, 14.975], [-11.27, 5.229, 15.054], [-1.862, 2.194, 15.234], [-1.769, 5.186, 16.162], [-8.219, 5.276, 16.442], [-5.013, 2.268, 16.418], [-11.392, 2.18, 16.573], [-3.363, 3.785, 17.414], [-0.282, 0.631, 17.451], [-6.574, 0.739, 17.426], [-9.729, 3.699, 17.452], [-0.255, 3.704, 18.64], [-9.773, 0.706, 18.688], [-6.564, 3.733, 18.634], [-3.379, 0.724, 18.592], [-0.225, 0.694, 19.781], [-9.773, 3.712, 19.77], [-6.577, 0.725, 19.753], [-3.408, 3.695, 19.748], [-1.815, 2.204, 20.906], [-11.394, 5.204, 20.907], [-8.162, 2.233, 20.914], [-4.953, 5.237, 20.894], [-1.824, 5.202, 22.048], [-11.371, 2.2, 22.046], [-8.173, 5.237, 22.041], [-4.996, 2.23, 22.043], [-1.82, 2.197, 23.202], [-11.369, 5.212, 23.213], [-8.201, 2.244, 23.21], [-5.003, 5.216, 23.198], [-3.425, 0.717, 24.345], [-0.206, 3.676, 24.339], [-9.782, 0.722, 24.32], [-6.585, 3.747, 24.341], [-3.362, 3.697, 25.482], [-0.262, 0.674, 25.466], [-9.79, 3.744, 25.506], [-6.57, 0.755, 25.495]]}}], "notes_on_the_results": {"notes": ["at electron barriers under 0.10 eV the Fermi level is inside r²SCAN's own conduction band, whose electrons may hold the barrier up", "in its cell the two crystals have mixed, so the interface isn't abrupt: the barrier there is that of the mixed layer found, and not of the contact's own crystal and face, and the interface energy includes the heat of that reaction, as far as this thin cell and short search let it go", "the search could add or remove atoms at the chemical potentials given, as if from a reservoir, and the interface energy includes what that gained; had the two crystals been their only source, with pure elements left over or the alloy's proportions shifted, the same cells would give 0.48 J/m², or less if those elements reacted in turn"]}, "run_times": ["structure search with the learned potential PET-MAD (125 atoms): 460 s on 16 vCPUs (Intel Xeon).", "r²SCAN relaxation in our DFT code (125 atoms): 105 s on 16 vCPUs (AMD EPYC).", "r²SCAN single point in our DFT code (125 atoms): 346 s on 16 vCPUs (AMD EPYC)."]}